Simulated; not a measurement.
{"formula": "Sn5O(PO4)6", "space_group": "R-3", "property": "electronic permittivity and Born charges", "method": {"name": "HSE06 perturbation theory, with the ions held, on the structure from r²SCAN", "program": "dft", "known_error": "In our tests of HSE06 on 19 crystals without moments, the electronic permittivity was typically 2% from the measured one, and at worst 35% too low."}, "notes": ["The indices and the reflectance, at normal incidence, hold well below the gap and above the vibrations, and the polarisability is by Clausius and Mossotti's relation. A single permittivity is a mean over directions, and the single index and the reflectance follow from the mean electronic permittivity. The principal indices are listed lowest first, and the birefringence is their spread.", "Tensors have x along a and y in the plane of a and b, and a Born tensor is that of the atom at its site's listed position, with a row for each direction of the field. An element's sites are numbered in the structure's order.", "The structure's stability wasn't tested in HSE06.", "The values leave out spin–orbit coupling.", "The remaining notes are on the crystal's structure and ground state.", "The gap in r²SCAN is typically 20 to 30% too narrow, by our tests."], "values": {"electronic_permittivity": 2.51, "refractive_index": 1.58, "principal_refractive_indices": [1.565, 1.593, 1.593], "birefringence": 0.027, "reflectance_below_the_gap": 0.051, "electronic_polarisability_Å3_per_formula_unit": 42.8, "electronic_permittivity_tensor": [[2.54, 0, 0], [0, 2.54, 0], [0, 0, 2.45]], "born_charges_e": [{"site": "Sn1", "mean": 4.53, "tensor": [[3.86, -0.59, 0], [0.59, 3.86, 0], [0, 0, 5.86]]}, {"site": "Sn2", "mean": 4.27, "tensor": [[4.43, 0.39, 0], [-0.39, 4.43, 0], [0, 0, 3.94]]}, {"site": "Sn3", "mean": 3.59, "tensor": [[3.82, 0.31, 0], [-0.31, 3.82, 0], [0, 0, 3.13]]}, {"site": "P", "mean": 3.72, "tensor": [[3.87, -0.67, -0.63], [0.13, 3.83, -0.5], [0.51, -0.42, 3.45]]}, {"site": "O1", "mean": -1.63, "tensor": [[-1.14, -0.05, 0], [0.05, -1.14, 0], [0, 0, -2.61]]}, {"site": "O2", "mean": -1.67, "tensor": [[-1.16, 0.62, -0.09], [0.51, -2.89, 0.35], [0.1, -0.14, -0.96]]}, {"site": "O3", "mean": -1.76, "tensor": [[-1.66, 0.86, 0.59], [0.7, -2.19, -0.86], [0.54, -0.71, -1.42]]}, {"site": "O4", "mean": -1.62, "tensor": [[-1.28, 0.31, 0.31], [0.11, -1.96, -0.69], [0, -0.59, -1.63]]}, {"site": "O5", "mean": -1.77, "tensor": [[-1.33, 0.49, -0.5], [0.41, -1.63, 0.86], [-0.7, 0.79, -2.33]]}]}, "structure": {"cell": {"a": 8.389, "c": 26.364}, "sites": [["Sn", "3a", 0, 0, 0], ["Sn", "6c", 0, 0, 0.1739], ["Sn", "6c", 0, 0, 0.4287], ["P", "18f", 0.0269, 0.2939, 0.9103], ["O", "3b", 0, 0, 0.5], ["O", "18f", 0.0363, 0.8027, 0.4035], ["O", "18f", 0.0858, 0.8661, 0.7805], ["O", "18f", 0.087, 0.8587, 0.1285], ["O", "18f", 0.0848, 0.2278, 0.9566]], "relaxed_in": "r²SCAN", "starting_structure": "a calculated one from the Materials Project"}, "ground_state": {"method": "r²SCAN", "program": "dft", "energy_above_hull_meV_per_atom": 58, "magnetic_order": "none"}, "run_times": {"this_property": ["HSE06 single point (36 atoms, 9 k-points): 13 s on 16 vCPUs (AMD EPYC).", "HSE06 DFPT permittivity and Born charges with their ground state (36 atoms, 9 k-points, further k-points of its own for the field's response): 76 s on 32 vCPUs (Intel Xeon).", "Together these used 44 vCPU-minutes."]}}